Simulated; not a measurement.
{"formula": "MgBeS2", "space_group": "I-42d", "property": "point defect", "of": {"defect": "interstitial Be"}, "method": {"name": "r²SCAN supercell at one k-point, searched from several starting structures in PBEsol, corrected for its size, and set against HSE06's band edges", "program": "VASP 6.6.1, with our DFT code for the band edges and the permittivity, and pydefect 0.10.1 for the correction", "known_error": "This sort of defect wasn't checked systematically, but donors' levels deeper than 0.1 eV were 0.4 eV from measured ones on average, and anion vacancies' 0.6 eV; formation energies were 0.5 eV off for Schottky and Frenkel pairs, nearly all in halides, and a like calculation of neutral oxygen vacancies was 0.8 eV off."}, "notes": ["Charges from +2 to 0 were calculated, in a supercell of 48 atoms whose images lie 9.9 Å apart. There, at one mean-value k-point, away from Γ, VASP relaxed seven defect structures with PBEsol, and then, with r²SCAN, the best at each charge that the defect held. A relaxation stops, often at its first step in the second functional, once it is predicted to gain under 4 meV more in the first or 8 meV in the second, and that gain is counted. One that runs out of steps may have up to 50 meV left. The size correction (after Kumagai and Oba) uses a static permittivity of 7.1 to 7.4 by axis.", "Only its likeliest places were calculated, so a lower one may have been missed. Only the nearest neighbours are listed, so longer bonds may be left out. HSE06 often makes so wide a gap too narrow, by a few tenths of an eV or, in the widest, by over 2 eV, so levels may lie further from one edge or both than is given, and one just inside the true gap may be missed. The edges' error also passes into the formation energies of charged states, and of those with a shallow or localised carrier.", "The remaining notes are on the crystal's structure and ground state.", "The gap in r²SCAN is typically 20 to 30% too narrow, by our tests."], "caution": "Some of these results are doubtful; see the notes after them.", "structure": {"cell": {"a": 5.361, "c": 10.105}, "sites": [["Mg", "4a", 0, 0, 0], ["Be", "4b", 0, 0, 0.5], ["S", "8d", 0.2986, 0.25, 0.125]], "relaxed_in": "r²SCAN", "starting_structure": "a calculated one from the Alexandria database"}, "values": {"host_band_gap_eV": 4.18, "stable_charges": null, "transition_levels": [{"charges": "+2/+1", "above_valence_band_eV": null, "below_conduction_band_eV": null}, {"charges": "+1/0", "above_valence_band_eV": null, "below_conduction_band_eV": null}], "formation_energy_with_fermi_level_at_valence_band_top_eV": {"+2": -2.84, "+1": null, "0": 3.73}, "formation_energy_with_fermi_level_in_mid_gap_eV": null, "growth_for_these_energies": {"favours_the_defect": "most", "chemical_potentials_from_elements_at_0_K_eV": {"Be": 0.0}, "in_equilibrium_with": ["the phases into which the crystal would decompose, in its place", "elemental Be"]}, "opposite_growth": {"chemical_potentials_from_elements_at_0_K_eV": {"Be": -2.44}, "in_equilibrium_with": ["the phases into which the crystal would decompose, in its place", "elemental S", "solid BeS from the Materials Project"], "adds_to_formation_energy_eV": 2.44}, "unpaired_electrons": {"+2": 0, "+1": 1, "0": 0}}, "ground_state": {"method": "r²SCAN", "program": "our DFT code", "energy_above_hull_meV_per_atom": 63, "magnetic_order": "none"}, "notes_on_the_results": {"notes": ["Aligned by the mean electrostatic potential, HSE06's valence-band top lies 0.44 eV below r²SCAN's, and its conduction-band bottom 0.08 eV above r²SCAN's, whose gap is 3.66 eV with the supercell's settings. Unless it is said below, a deep level stays put while those edges move, so its depth changes by that edge's shift.", "The charges' crossing (+2/0) lies 3.28 eV above the valence-band top.", "At a charge of +2, it has 4 S at 2.12 to 2.16 Å. At a charge of 0, it has 2 Be at 2.01 to 2.05 Å, 3 S at 2.11 to 2.16 Å and 2 Mg at 2.48 to 2.54 Å, and one Be atom has moved 0.9 Å towards it. At a charge of +1 the defect has the localised electron. 40% of its orbital is on one Be, with 34% in all on three S nearby. The Be's 4 bonds to S, of 2.12 to 2.16 Å, change by between −0.07 and +0.84 Å. The Be moves 0.44 Å relative to those neighbours.", "These energies put the crystal 63 meV per atom above its competing phases of other formulas, so it is taken as level with them, which narrows the chemical potentials' range or fixes them.", "The following capture's numbers are only for information, and aren't settled, since the energy of one of its two charges isn't. At a charge of +1 the defect can capture a hole from the valence-band top, which frees 3.06 eV. The atoms then move, by 4.8 amu^½ Å in mass-weighted distance, and give 1.43 eV to phonons, so the emission peaks at 1.63 eV. Of that relaxation, 0.28 eV is the correction for the cell's size, mostly for the ions' polarisation beyond it. The motion and its forces are only those within the cell. By the forces that set off that motion, the phonons' mean energy is 39 meV, and so the Huang–Rhys factor is 36. That makes the band 0.56 eV wide at half its height in the cold, and 0.70 eV at 300 K. The two states' parabolas cross 0.47 eV up, which is the classical barrier to capture without light. Any error in HSE06's gap passes into these energies.", "No run was made at a negative charge, since the search stops where PBEsol shows no level of the defect's own for more electrons, so such a state isn't ruled out.", "At a charge of +1 the electron is loosely trapped. In our tests such ones came out up to 1.1 eV deeper than in HSE06, so that charge's energy and levels aren't settled. That charge may be the lowest in mid-gap, so the energy there isn't settled.", "These numbers aren't settled, and are only for information. The charges that came out stable are +2, +1 and 0. With the Fermi level at the valence-band top, the formation energy came out at 0.23 eV at a charge of +1. A localised carrier's energy is from an orbital of the distorted cell without it, and moves with its band edge from r²SCAN to HSE06. Counted from the valence-band top, the runs put the level (+2/+1) at 3.06 eV and the level (+1/0) at 3.50 eV. In mid-gap the formation energy came out at 1.34 eV.", "With the Fermi level less than 1.42 eV above the valence-band top its energy is below zero, so it would form until it had pushed the Fermi level back. No growth is in equilibrium with so unstable a crystal. Its own atoms' chemical potentials are on average 0.06 eV higher than those that are used, and one element's may be many times that, which would shift the formation energies, but not the levels."]}, "run_times": {"this_property": ["Our DFT code, r²SCAN single point (8 atoms, 75 k-points): 3 s on 4 vCPUs (Intel Xeon 6975P-C).", "Our DFT code, HSE06 single point (8 atoms, 32 k-points): 5 s on 16 vCPUs (AMD EPYC).", "Our DFT code, r²SCAN single point with band energies (8 atoms, 147 k-points, bands at 4 k-points): 3 s on 4 vCPUs (Intel Xeon 6975P-C).", "Our DFT code, r²SCAN DFPT Γ-point phonons, permittivity and Born charges with their ground state (8 atoms, 75 k-points, further k-points of its own for the field's response): 24 s on 4 vCPUs (AMD EPYC).", "pydefect, finite-size charge corrections, 13 runs: 1 to 4 s each on 4 vCPUs (AMD EPYC), summing to 29 s.", "Its runs, timed or not, include those on the perfect crystal, and any on an element, but not those behind its hull of competing phases."]}}